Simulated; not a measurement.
{"formula": "FeGe", "space_group": "C2/m", "property": "pair of antisites", "of": {"defect": "Fe and Ge on each other's sites", "charge": 0}, "method": {"name": "r²SCAN supercell, relaxed in a fixed cell", "program": "dft", "known_error": "It wasn't checked against measurement; in our tests larger cells changed it by up to 0.52 eV, and may change it by more where the two atoms aren't neighbours or leave their sites."}, "notes": ["Two nearby atoms of unlike elements, from among Fe and Ge, were exchanged in a ferromagnetic supercell of 64 atoms that repeats every 9.5 Å, and all atoms were relaxed in the fixed cell.", "An element's sites are numbered in the order in which the structure lists them.", "The remaining notes are on the crystal's structure and ground state.", "A real form can lie above another if it is made at high pressure or temperature. DFT can also misrank two forms, as r²SCAN puts rutile above anatase, and hcp Co above bcc.", "r²SCAN puts the magnetic metals Cr, Fe and Co too low in energy beside many of their compounds, so one that has been made can seem unstable, most of all where that element is among its competing phases.", "r²SCAN can give a metal moments that are too large, or that the real one lacks, and can choose the wrong order."], "caution": "The crystal's structure or ground state is in some doubt; see the notes after the results.", "structure": {"cell": {"a": 11.754, "b": 4.028, "c": 4.947, "beta": 104.42}, "sites": [["Fe", "2a", 0, 0, 0], ["Fe", "2c", 0, 0, 0.5], ["Fe", "4i", 0.2031, 0, 0.3712], ["Ge", "4i", 0.1898, 0, 0.8573], ["Ge", "4i", 0.4339, 0, 0.7076]], "relaxed_in": "r²SCAN", "starting_structure": "a calculated one from the Materials Project"}, "values": {"energy_to_exchange_two_nearby_atoms_eV": 1.51}, "ground_state": {"method": "r²SCAN", "program": "dft", "energy_above_hull_meV_per_atom": 79, "magnetic_order": "ferromagnetic"}, "notes_on_the_results": {"notes": ["The cheapest pair that stays exchanged is Fe1–Ge1 (2.50 Å), whose exchange takes 1.51 eV.", "The mean distance to the atoms that were nearest to each site goes from 2.52 to 2.60 Å with Ge on Fe1's site (5 Fe and 5 Ge, which end at 2.39 to 2.75 Å) and from 2.54 to 2.52 Å with Fe on Ge1's site (3 Ge and 3 Fe, which end at 2.38 to 2.65 Å).", "The exchanged atoms' moments: Fe +2.8 μB, against +2.3 on its own site. Each is counted in a sphere whose size follows the atom's shortest bond, so part of a change can come from that. It changes the crystal's net moment by +0.49 μB.", "A learned potential (PET-OMat) gave DFT its first guesses, and found no other low minimum by pushing the atoms around this pair, leaving aside any in which it goes back. Also relaxed: Fe3–Ge1 (2.45 Å), 0.09 eV higher; Fe2–Ge1 (2.48 Å), 0.18 eV higher; Fe3–Ge1 (2.51 Å), 0.35 eV higher; Fe1–Ge2 (2.49 Å), 0.41 eV higher; Fe3–Ge2 (2.55 Å), 0.42 eV higher; Fe3–Ge1 (2.76 Å), 0.52 eV higher; Fe3–Ge2 (2.81 Å), 0.68 eV higher; Fe2–Ge2 (4.30 Å), 0.81 eV higher; Fe2–Ge2 (4.95 Å), 0.81 eV higher. Part of that comparison is only on the relaxation's coarser k-points. Fe2–Ge2 (2.47 Å) doesn't count, since on relaxing one of the two atoms goes back to its own site. But the exchange of Fe2–Ge2 (2.47 Å) then leaves another defect, with an atom of Fe 2.3 Å from the nearest Fe site. That takes only about 0.7 eV, on the relaxation's k-points and with no further check, so the crystal may disorder more easily than its swap suggests.", "The remaining notes are on the crystal's structure and ground state.", "Another structure of this formula, one from the Materials Project in space group P6/mmm, lies 20 meV per atom below the crystal."]}, "run_times": {"this_property": ["The learned potential PET-OMat, relaxations of a supercell with an antisite pair, 2 runs (64 atoms): 31 s (9 defect positions) and 31 s (2 defect positions) on 16 vCPUs.", "r²SCAN relaxation in a fixed cell, 13 runs (64 atoms, 18 k-points, spin-polarised): from 2.4 min (5 steps) to 11 min (16 steps) on 16 vCPUs (AMD EPYC), summing to 47 min.", "r²SCAN single point, 16 runs (spin-polarised): from 76 s (8 atoms, 1,440 k-points) to 15 min (64 atoms, 180 k-points) on 16 vCPUs (AMD EPYC), summing to 69 min.", "r²SCAN single point (8 atoms, 144 k-points, spin-polarised): 17 s on 4 vCPUs (AMD EPYC).", "Together these used 31 vCPU-hours.", "Its runs, timed or not, include those on the perfect crystal."]}}